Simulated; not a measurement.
{"formula": "NaLi3BaB6O12", "space_group": "R-3", "property": "band gap", "method": {"name": "HSE06, without phonons or spin–orbit coupling, but for the values that name the coupling", "program": "dft"}, "values": {"band_gap_eV": 7.16, "gap_type": "direct", "valence_top_at": "Γ", "conduction_bottom_at": "Γ", "least_direct_gap_eV": 7.16, "band_gap_with_spin_orbit_eV": 7.16}, "structure": {"cell": {"a": 9.433, "c": 18.661}, "sites": [["Na", "6c", 0, 0, 0.1684], ["Li", "18f", 0.0456, 0.2737, 0.0534], ["Ba", "6c", 0, 0, 0.3512], ["B", "18f", 0.0135, 0.6082, 0.4178], ["B", "18f", 0.0229, 0.4949, 0.1617], ["O", "18f", 0.0154, 0.5135, 0.3647], ["O", "18f", 0.0198, 0.7958, 0.5371], ["O", "18f", 0.0368, 0.7976, 0.1193], ["O", "18f", 0.0785, 0.4913, 0.8952]], "relaxed_in": "r²SCAN", "starting_structure": "a calculated one from the Materials Project"}, "ground_state": {"method": "r²SCAN", "program": "dft", "energy_above_hull_meV_per_atom": 0, "band_gap_eV": 5.97, "magnetic_order": "none"}, "notes_on_the_results": {"notes": ["Spin–orbit coupling doesn't change the gap in r²SCAN on this structure, and so is taken not to change HSE06's."], "on_the_method": {"known_error": "In our tests on 19 crystals other than halides to which it gave over 6 eV, HSE06 missed the measured gap, mostly an edge of absorption, by 0.65 eV on average, and was usually too narrow."}}, "run_times": {"this_property": ["HSE06 single point with band energies (46 atoms, 16 k-points, bands at 2 k-points): 43 s on 16 vCPUs (AMD EPYC).", "r²SCAN+SOC single point with band energies (46 atoms, 3×3×3 k-mesh, with a search for the band edges over many further k-points): 22 s on 16 vCPUs (AMD EPYC).", "Together these used 17 vCPU-minutes.", "Of these, the runs added for a study of the band edges with spin–orbit coupling (methods run: r²SCAN+SOC) used 5.9 vCPU-minutes.", "A calculation may also rest on runs that weren't added for it."]}}